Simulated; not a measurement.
{"formula": "Sr3Ag2Ge3", "space_group": "Cmcm", "property": "Bader charges", "method": {"name": "r²SCAN, with Bader's analysis of the density", "program": "our DFT code", "known_error": "In our tests on over 100 crystals, our DFT code's and VASP's mean charges of an element differed by 0.01 e in the median, and by about 0.3 e at most, in perchlorates, where our DFT code's match a calculation with all the electrons."}, "notes": ["Sites are numbered by element in the order of the structure's list, and are given only where an element's atoms differ by 0.05 e or more.", "A Bader charge is not an oxidation state: in a salt it's usually smaller, and in an alloy it also counts how the atoms share the space.", "Our own script averages the atoms' charges, and gives any maximum of the density on a bond between two like atoms of a non-metal or metalloid to those atoms.", "Electrons between the atoms, as in an electride, count as an atom's unless the density has a maximum there."], "structure": {"cell": {"a": 4.586, "b": 11.414, "c": 16.058}, "sites": [["Sr", "4c", 0, 0.0874, 0.25], ["Sr", "8f", 0, 0.3665, 0.1012], ["Ag", "8f", 0, 0.34, 0.6123], ["Ge", "4c", 0, 0.7954, 0.25], ["Ge", "8f", 0, 0.0844, 0.0456]], "relaxed_in": "r²SCAN", "starting_structure": "a calculated one from the Alexandria database"}, "values": {"mean_charges_e": {"Sr": 1.38, "Ag": -0.6, "Ge": -0.98}, "charges_of_unlike_sites_e": {"Ge1": -1.39, "Ge2": -0.78}, "mean_basin_volumes_Å3": {"Sr": 20.4, "Ag": 26.9, "Ge": 31.7}}, "ground_state": {"method": "r²SCAN", "program": "our DFT code", "energy_above_hull_meV_per_atom": 28, "magnetic_order": "none"}, "run_times": {"this_property": ["Our DFT code, r²SCAN single point with Bader charges (16 atoms, 288 k-points): 22 s on 16 vCPUs (AMD EPYC)."]}}